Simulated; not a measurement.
{"formula": "Y2MgHfO6", "space_group": "P2_1/c", "property": "spin–orbit splittings at the band edges", "method": {"name": "r²SCAN with spin–orbit coupling", "program": "dft", "known_error": "In our tests on 11 semiconductors with no atom heavier than tellurium, r²SCAN's split-off energies were typically 5% under the measured ones (in Carrier and Wei, arXiv:cond-mat/0403409), while its gaps are usually too narrow, and its spin splittings have had only one test against measurement (Sakano et al., arXiv:1205.3005)."}, "notes": ["The bands, and so the gap, were made self-consistent with spin–orbit coupling, with no atom moved.", "The crystal has an inversion, which with time reversal keeps every level twofold, so no band's spins are split.", "Coordinates of k are in the reciprocal axes of the conventional cell.", "The remaining notes are on the crystal's structure and ground state.", "The gap in r²SCAN is typically 20 to 30% too narrow, by our tests."], "structure": {"cell": {"a": 5.397, "b": 5.677, "c": 9.487, "beta": 123.67}, "sites": [["Y", "4e", 0.225, 0.0629, 0.7466], ["Mg", "2a", 0, 0, 0], ["Hf", "2d", 0.5, 0, 0.5], ["O", "4e", 0.1295, 0.1941, 0.4373], ["O", "4e", 0.2372, 0.6985, 0.4295], ["O", "4e", 0.3808, 0.0547, 0.2526]], "relaxed_in": "r²SCAN", "starting_structure": "a guess, made by putting other elements into a known structure and scaling its cell"}, "values": {"r²SCAN_gap_without_the_coupling_eV": 5.32, "r²SCAN_gap_with_the_coupling_eV": 5.31, "valence_top_at": "Γ", "conduction_bottom_at": "zone-boundary point k = (0.5, 0, 0)", "valence_spin_splitting_meV": 0, "valence_spin_splitting_coefficient_α_eV_Å": 0, "conduction_spin_splitting_meV": 0, "conduction_spin_splitting_coefficient_α_eV_Å": 0}, "ground_state": {"method": "r²SCAN", "program": "dft", "energy_above_hull_meV_per_atom": 37, "magnetic_order": "none"}, "notes_on_the_results": {"notes": ["Without the coupling, neither edge is a threefold level that lies clear of the other bands, so no split-off energy is given."]}, "run_times": {"this_property": ["r²SCAN+SOC single point with band energies (20 atoms, 36 k-points, with a search for the band edges over many further k-points): 15 s on 16 vCPUs (AMD EPYC)."]}}